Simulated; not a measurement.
{"series": "A free film of tetragonal (P4₂/nmc) Hf0.5Zr0.5O2 with (101) faces, 6 layers of cations thick, at its crystal's own lattice, with both faces ended alike, doped with 1 × (1 Ge for Hf) in the cell", "what_changes": "the ending", "about": "These values are gathered from the members' own records, and the series may have further members that aren't given here. A pair of members is compared in the methods that have both. The methods disagree on it if two put it in opposite orders, each by more than any stated margin, and it's otherwise too close to tell if one is within that margin. Signs are counted likewise. A percentage is null where the mean size is within the margin. Agreement between methods doesn't show that they're right.", "quantities": [{"quantity": "the segregation energy from the middle to the top layer, in eV for each atom of the first-named dopant", "methods_and_checks": ["Single points, in VASP unless another code is named, on r²SCAN+rVV10 structures that the learned potential PET-MAD searched, at 0 K with static nuclei. One-shot HSE06 is HSE06's energy and levels on r²SCAN+rVV10's orbitals, without self-consistency. Each member is in the lowest form that was found to keep its phase and its dopants' depth, and their sites in those needn't be alike. r²SCAN+rVV10's segregation energies, against 4 estimated from annealed surfaces (Y in ZrO2 and Al2O3, Ca in MgO and Mg in Al2O3): 143% off on average (our mark is 50%), and 3 are too large in size; 4 of 4 have the right sign. This missed our marks. Their trends across dopants, and the solution energies, are unchecked. A search with twice the effort, from another seed, found a lower form, by over 0.05 eV a cell, in 3 of 35 of the dopants' depths that keep their phase. The largest gain was 1.05 eV a cell, or 70% of their mean solution energy."], "members": [{"member": "bare", "r²SCAN+rVV10": 0.039, "r²SCAN": 0.041, "PBEsol": 0.052, "LDA": 0.037, "one-shot HSE06": 0.048}, {"member": "2 × (H2O taken up) on each face", "r²SCAN+rVV10": -0.345, "r²SCAN": -0.393, "PBEsol": -0.178, "LDA": 0.032, "one-shot HSE06": -0.305}], "agreement": {"margin": 0.03, "all methods": {"on_each_member's_sign": {"agree": 1, "disagree": 1}, "on_each_pair's_order": {"agree": 0, "disagree": 0, "too_close_to_tell": 1}}, "r²SCAN against r²SCAN+rVV10": {"on_each_member's_sign": {"agree": 2, "disagree": 0}, "on_each_pair's_order": {"agree": 1, "disagree": 0}, "mean_difference": -0.023, "mean_absolute_difference_as_percent_of_the_mean_size": 13.0, "mean_absolute_difference_in_changes_between_members_as_percent_of_their_mean_size": 13.0}, "PBEsol against r²SCAN+rVV10": {"on_each_member's_sign": {"agree": 2, "disagree": 0}, "on_each_pair's_order": {"agree": 1, "disagree": 0}, "mean_difference": 0.09, "mean_absolute_difference_as_percent_of_the_mean_size": 46.9, "mean_absolute_difference_in_changes_between_members_as_percent_of_their_mean_size": 40.1}, "LDA against r²SCAN+rVV10": {"on_each_member's_sign": {"agree": 1, "disagree": 1}, "on_each_pair's_order": {"agree": 0, "disagree": 0, "too_close_to_tell": 1}, "mean_difference": 0.188, "mean_absolute_difference_as_percent_of_the_mean_size": 98.7, "mean_absolute_difference_in_changes_between_members_as_percent_of_their_mean_size": 98.7}, "one-shot HSE06 against r²SCAN+rVV10": {"on_each_member's_sign": {"agree": 2, "disagree": 0}, "on_each_pair's_order": {"agree": 1, "disagree": 0}, "mean_difference": 0.0245, "mean_absolute_difference_as_percent_of_the_mean_size": 12.8, "mean_absolute_difference_in_changes_between_members_as_percent_of_their_mean_size": 8.1}}}, {"quantity": "the segregation energy from the middle to the second layer, in eV for each atom of the first-named dopant", "methods_and_checks": ["Single points, in VASP unless another code is named, on r²SCAN+rVV10 structures that the learned potential PET-MAD searched, at 0 K with static nuclei. One-shot HSE06 is HSE06's energy and levels on r²SCAN+rVV10's orbitals, without self-consistency. Each member is in the lowest form that was found to keep its phase and its dopants' depth, and their sites in those needn't be alike. r²SCAN+rVV10's segregation energies, against 4 estimated from annealed surfaces (Y in ZrO2 and Al2O3, Ca in MgO and Mg in Al2O3): 143% off on average (our mark is 50%), and 3 are too large in size; 4 of 4 have the right sign. This missed our marks. Their trends across dopants, and the solution energies, are unchecked. A search with twice the effort, from another seed, found a lower form, by over 0.05 eV a cell, in 3 of 35 of the dopants' depths that keep their phase. The largest gain was 1.05 eV a cell, or 70% of their mean solution energy."], "members": [{"member": "bare", "r²SCAN+rVV10": 0.032, "r²SCAN": 0.004, "PBEsol": 0.01, "LDA": 0.069, "one-shot HSE06": -0.042}, {"member": "2 × (H2O taken up) on each face", "r²SCAN+rVV10": -0.266, "r²SCAN": -0.281, "PBEsol": -0.214, "LDA": -0.172, "one-shot HSE06": -0.281}], "agreement": {"margin": 0.03, "all methods": {"on_each_member's_sign": {"agree": 1, "disagree": 1}, "on_each_pair's_order": {"agree": 1, "disagree": 0}}, "r²SCAN against r²SCAN+rVV10": {"on_each_member's_sign": {"agree": 1, "disagree": 0, "too_close_to_tell": 1}, "on_each_pair's_order": {"agree": 1, "disagree": 0}, "mean_difference": -0.0215, "mean_absolute_difference_as_percent_of_the_mean_size": 14.4, "mean_absolute_difference_in_changes_between_members_as_percent_of_their_mean_size": 4.4}, "PBEsol against r²SCAN+rVV10": {"on_each_member's_sign": {"agree": 1, "disagree": 0, "too_close_to_tell": 1}, "on_each_pair's_order": {"agree": 1, "disagree": 0}, "mean_difference": 0.015, "mean_absolute_difference_as_percent_of_the_mean_size": 24.8, "mean_absolute_difference_in_changes_between_members_as_percent_of_their_mean_size": 24.8}, "LDA against r²SCAN+rVV10": {"on_each_member's_sign": {"agree": 2, "disagree": 0}, "on_each_pair's_order": {"agree": 1, "disagree": 0}, "mean_difference": 0.0655, "mean_absolute_difference_as_percent_of_the_mean_size": 44.0, "mean_absolute_difference_in_changes_between_members_as_percent_of_their_mean_size": 19.1}, "one-shot HSE06 against r²SCAN+rVV10": {"on_each_member's_sign": {"agree": 1, "disagree": 1}, "on_each_pair's_order": {"agree": 1, "disagree": 0}, "mean_difference": -0.0445, "mean_absolute_difference_as_percent_of_the_mean_size": 29.9, "mean_absolute_difference_in_changes_between_members_as_percent_of_their_mean_size": 19.8}}}, {"quantity": "the segregation energy from the second to the top layer, in eV for each atom of the first-named dopant", "methods_and_checks": ["Single points, in VASP unless another code is named, on r²SCAN+rVV10 structures that the learned potential PET-MAD searched, at 0 K with static nuclei. One-shot HSE06 is HSE06's energy and levels on r²SCAN+rVV10's orbitals, without self-consistency. Each member is in the lowest form that was found to keep its phase and its dopants' depth, and their sites in those needn't be alike. r²SCAN+rVV10's segregation energies, against 4 estimated from annealed surfaces (Y in ZrO2 and Al2O3, Ca in MgO and Mg in Al2O3): 143% off on average (our mark is 50%), and 3 are too large in size; 4 of 4 have the right sign. This missed our marks. Their trends across dopants, and the solution energies, are unchecked. A search with twice the effort, from another seed, found a lower form, by over 0.05 eV a cell, in 3 of 35 of the dopants' depths that keep their phase. The largest gain was 1.05 eV a cell, or 70% of their mean solution energy."], "members": [{"member": "bare", "r²SCAN+rVV10": 0.007, "r²SCAN": 0.037, "PBEsol": 0.042, "LDA": -0.031, "one-shot HSE06": 0.09}, {"member": "2 × (H2O taken up) on each face", "r²SCAN+rVV10": -0.079, "r²SCAN": -0.112, "PBEsol": 0.037, "LDA": 0.204, "one-shot HSE06": -0.024}], "agreement": {"margin": 0.03, "all methods": {"on_each_member's_sign": {"agree": 0, "disagree": 2}, "on_each_pair's_order": {"agree": 0, "disagree": 1}}, "r²SCAN against r²SCAN+rVV10": {"on_each_member's_sign": {"agree": 1, "disagree": 0, "too_close_to_tell": 1}, "on_each_pair's_order": {"agree": 1, "disagree": 0}, "mean_difference": -0.0015, "mean_absolute_difference_as_percent_of_the_mean_size": 73.3, "mean_absolute_difference_in_changes_between_members_as_percent_of_their_mean_size": 73.3}, "PBEsol against r²SCAN+rVV10": {"on_each_member's_sign": {"agree": 0, "disagree": 1, "too_close_to_tell": 1}, "on_each_pair's_order": {"agree": 0, "disagree": 0, "too_close_to_tell": 1}, "mean_difference": 0.0755, "mean_absolute_difference_as_percent_of_the_mean_size": 175.6, "mean_absolute_difference_in_changes_between_members_as_percent_of_their_mean_size": 94.2}, "LDA against r²SCAN+rVV10": {"on_each_member's_sign": {"agree": 0, "disagree": 1, "too_close_to_tell": 1}, "on_each_pair's_order": {"agree": 0, "disagree": 1}, "mean_difference": 0.122, "mean_absolute_difference_as_percent_of_the_mean_size": 373.3, "mean_absolute_difference_in_changes_between_members_as_percent_of_their_mean_size": 373.3}, "one-shot HSE06 against r²SCAN+rVV10": {"on_each_member's_sign": {"agree": 0, "disagree": 0, "too_close_to_tell": 2}, "on_each_pair's_order": {"agree": 1, "disagree": 0}, "mean_difference": 0.069, "mean_absolute_difference_as_percent_of_the_mean_size": 160.5, "mean_absolute_difference_in_changes_between_members_as_percent_of_their_mean_size": 32.6}}}, {"quantity": "the solution energy in the middle, against the dopants' and the host's own compounds, in eV for each atom of the first-named dopant", "methods_and_checks": ["Single points, in VASP unless another code is named, on r²SCAN+rVV10 structures that the learned potential PET-MAD searched, at 0 K with static nuclei. One-shot HSE06 is HSE06's energy and levels on r²SCAN+rVV10's orbitals, without self-consistency. Each member is in the lowest form that was found to keep its phase and its dopants' depth, and their sites in those needn't be alike. r²SCAN+rVV10's segregation energies, against 4 estimated from annealed surfaces (Y in ZrO2 and Al2O3, Ca in MgO and Mg in Al2O3): 143% off on average (our mark is 50%), and 3 are too large in size; 4 of 4 have the right sign. This missed our marks. Their trends across dopants, and the solution energies, are unchecked. A search with twice the effort, from another seed, found a lower form, by over 0.05 eV a cell, in 3 of 35 of the dopants' depths that keep their phase. The largest gain was 1.05 eV a cell, or 70% of their mean solution energy."], "members": [{"member": "bare", "r²SCAN+rVV10": 0.154, "r²SCAN": 0.109, "PBEsol": 0.045, "LDA": 0.152, "one-shot HSE06": 0.104}, {"member": "2 × (H2O taken up) on each face", "r²SCAN+rVV10": 0.244, "r²SCAN": 0.235, "PBEsol": 0.115, "LDA": 0.14, "one-shot HSE06": 0.226}], "agreement": {"margin": 0.03, "all methods": {"on_each_member's_sign": {"agree": 2, "disagree": 0}, "on_each_pair's_order": {"agree": 0, "disagree": 0, "too_close_to_tell": 1}}, "r²SCAN against r²SCAN+rVV10": {"on_each_member's_sign": {"agree": 2, "disagree": 0}, "on_each_pair's_order": {"agree": 1, "disagree": 0}, "mean_difference": -0.027, "mean_absolute_difference_as_percent_of_the_mean_size": 13.6, "mean_absolute_difference_in_changes_between_members_as_percent_of_their_mean_size": 40.0}, "PBEsol against r²SCAN+rVV10": {"on_each_member's_sign": {"agree": 2, "disagree": 0}, "on_each_pair's_order": {"agree": 1, "disagree": 0}, "mean_difference": -0.119, "mean_absolute_difference_as_percent_of_the_mean_size": 59.8, "mean_absolute_difference_in_changes_between_members_as_percent_of_their_mean_size": 22.2}, "LDA against r²SCAN+rVV10": {"on_each_member's_sign": {"agree": 2, "disagree": 0}, "on_each_pair's_order": {"agree": 0, "disagree": 0, "too_close_to_tell": 1}, "mean_difference": -0.053, "mean_absolute_difference_as_percent_of_the_mean_size": 26.6, "mean_absolute_difference_in_changes_between_members_as_percent_of_their_mean_size": 113.3}, "one-shot HSE06 against r²SCAN+rVV10": {"on_each_member's_sign": {"agree": 2, "disagree": 0}, "on_each_pair's_order": {"agree": 1, "disagree": 0}, "mean_difference": -0.034, "mean_absolute_difference_as_percent_of_the_mean_size": 17.1, "mean_absolute_difference_in_changes_between_members_as_percent_of_their_mean_size": 35.6}}}, {"quantity": "the solution energy in the top layer, against the dopants' and the host's own compounds, in eV for each atom of the first-named dopant", "methods_and_checks": ["Single points, in VASP unless another code is named, on r²SCAN+rVV10 structures that the learned potential PET-MAD searched, at 0 K with static nuclei. One-shot HSE06 is HSE06's energy and levels on r²SCAN+rVV10's orbitals, without self-consistency. Each member is in the lowest form that was found to keep its phase and its dopants' depth, and their sites in those needn't be alike. r²SCAN+rVV10's segregation energies, against 4 estimated from annealed surfaces (Y in ZrO2 and Al2O3, Ca in MgO and Mg in Al2O3): 143% off on average (our mark is 50%), and 3 are too large in size; 4 of 4 have the right sign. This missed our marks. Their trends across dopants, and the solution energies, are unchecked. A search with twice the effort, from another seed, found a lower form, by over 0.05 eV a cell, in 3 of 35 of the dopants' depths that keep their phase. The largest gain was 1.05 eV a cell, or 70% of their mean solution energy."], "members": [{"member": "bare", "r²SCAN+rVV10": 0.193, "r²SCAN": 0.15, "PBEsol": 0.097, "LDA": 0.189, "one-shot HSE06": 0.152}, {"member": "2 × (H2O taken up) on each face", "r²SCAN+rVV10": -0.101, "r²SCAN": -0.158, "PBEsol": -0.062, "LDA": 0.172, "one-shot HSE06": -0.079}], "agreement": {"margin": 0.03, "all methods": {"on_each_member's_sign": {"agree": 1, "disagree": 1}, "on_each_pair's_order": {"agree": 0, "disagree": 0, "too_close_to_tell": 1}}, "r²SCAN against r²SCAN+rVV10": {"on_each_member's_sign": {"agree": 2, "disagree": 0}, "on_each_pair's_order": {"agree": 1, "disagree": 0}, "mean_difference": -0.05, "mean_absolute_difference_as_percent_of_the_mean_size": 34.0, "mean_absolute_difference_in_changes_between_members_as_percent_of_their_mean_size": 4.8}, "PBEsol against r²SCAN+rVV10": {"on_each_member's_sign": {"agree": 2, "disagree": 0}, "on_each_pair's_order": {"agree": 1, "disagree": 0}, "mean_difference": -0.0285, "mean_absolute_difference_as_percent_of_the_mean_size": 45.9, "mean_absolute_difference_in_changes_between_members_as_percent_of_their_mean_size": 45.9}, "LDA against r²SCAN+rVV10": {"on_each_member's_sign": {"agree": 1, "disagree": 1}, "on_each_pair's_order": {"agree": 0, "disagree": 0, "too_close_to_tell": 1}, "mean_difference": 0.135, "mean_absolute_difference_as_percent_of_the_mean_size": 94.2, "mean_absolute_difference_in_changes_between_members_as_percent_of_their_mean_size": 94.2}, "one-shot HSE06 against r²SCAN+rVV10": {"on_each_member's_sign": {"agree": 2, "disagree": 0}, "on_each_pair's_order": {"agree": 1, "disagree": 0}, "mean_difference": -0.0095, "mean_absolute_difference_as_percent_of_the_mean_size": 21.4, "mean_absolute_difference_in_changes_between_members_as_percent_of_their_mean_size": 21.4}}}, {"quantity": "the change in the top's vacuum level over the bottom's, with the dopants in the top layer, in eV", "methods_and_checks": [{"for": ["bare"], "about": "Single points, in VASP unless another code is named, on r²SCAN+rVV10 structures that the learned potential PET-MAD searched, at 0 K with static nuclei. One-shot HSE06 is HSE06's energy and levels on r²SCAN+rVV10's orbitals, without self-consistency. Each member is in the lowest form that was found to keep its phase and its dopants' depth, and their sites in those needn't be alike. It hasn't been checked against measurements. A search with twice the effort, from another seed, found a lower form, by over 0.05 eV a cell, in 3 of 35 of the dopants' depths that keep their phase. The largest gain was 1.05 eV a cell, or 70% of their mean solution energy. A doped film often has several nearly tied forms, and which is lowest can change the vacuum's step by 1 eV, or as much as its whole size."}, {"for": ["2 × (H2O taken up) on each face"], "about": "Single points, in VASP unless another code is named, on r²SCAN+rVV10 structures that the learned potential PET-MAD searched, at 0 K with static nuclei. One-shot HSE06 is HSE06's energy and levels on r²SCAN+rVV10's orbitals, without self-consistency. Each member is in the lowest form that was found to keep its phase and its dopants' depth, and their sites in those needn't be alike. It hasn't been checked against measurements. A search with twice the effort, from another seed, found a lower form, by over 0.05 eV a cell, in 3 of 35 of the dopants' depths that keep their phase. The largest gain was 1.05 eV a cell, or 70% of their mean solution energy. With hydrogen on the faces, the levels depend on which of several nearly tied arrangements is lowest. In 33 of our first 94 watered films with several forms, those within 0.1 eV of each other differed by over 0.5 eV in the vacuum's step, and by up to 1.9 eV, or 30% of an ionisation energy. A doped film often has several nearly tied forms, and which is lowest can change the vacuum's step by 1 eV, or as much as its whole size."}], "members": [{"member": "bare", "r²SCAN+rVV10": -0.01, "r²SCAN": -0.01, "PBEsol": -0.01, "LDA": -0.02}, {"member": "2 × (H2O taken up) on each face", "r²SCAN+rVV10": -0.03, "r²SCAN": -0.02, "PBEsol": -0.01, "LDA": 0.0}], "agreement": {"margin": 0.05, "all methods": {"on_each_member's_sign": {"agree": 0, "disagree": 0, "too_close_to_tell": 2}, "on_each_pair's_order": {"agree": 0, "disagree": 0, "too_close_to_tell": 1}}, "r²SCAN against r²SCAN+rVV10": {"on_each_member's_sign": {"agree": 0, "disagree": 0, "too_close_to_tell": 2}, "on_each_pair's_order": {"agree": 0, "disagree": 0, "too_close_to_tell": 1}, "mean_difference": 0.005, "mean_absolute_difference_as_percent_of_the_mean_size": null, "mean_absolute_difference_in_changes_between_members_as_percent_of_their_mean_size": null}, "PBEsol against r²SCAN+rVV10": {"on_each_member's_sign": {"agree": 0, "disagree": 0, "too_close_to_tell": 2}, "on_each_pair's_order": {"agree": 0, "disagree": 0, "too_close_to_tell": 1}, "mean_difference": 0.01, "mean_absolute_difference_as_percent_of_the_mean_size": null, "mean_absolute_difference_in_changes_between_members_as_percent_of_their_mean_size": null}, "LDA against r²SCAN+rVV10": {"on_each_member's_sign": {"agree": 0, "disagree": 0, "too_close_to_tell": 2}, "on_each_pair's_order": {"agree": 0, "disagree": 0, "too_close_to_tell": 1}, "mean_difference": 0.01, "mean_absolute_difference_as_percent_of_the_mean_size": null, "mean_absolute_difference_in_changes_between_members_as_percent_of_their_mean_size": null}}}]}